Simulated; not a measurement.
{"formula": "AlP", "space_group": "F-43m", "property": "a dopant's or impurity's charge states, levels and formation energy", "of": {"defect": "interstitial C"}, "series": ["Guests between the atoms in AlP (F-43m)", "C between the atoms in different crystals"], "results": {"r²SCAN": {"method": {"name": "r²SCAN supercell at one k-point, searched from several starting structures in PBEsol, corrected for its size, and set against HSE06's band edges, with the energies of the states that are stable or nearly so from a larger supercell of 128 atoms", "program": "VASP 6.6.1 for the supercells and the alignment of the band edges, and our DFT code for the host's permittivities, gap in HSE06 and competing phases, with our own scripts for the search, the relaxations and the size correction", "known_error": "As it's run here, against 10 measured levels of interstitials (all in Si or Ge), this method was 0.08 eV off on average, or 7% of the gap (18% at worst), where guessing mid-gap is 27% off. Any that it didn't find in the gap (2) count as at its edge. That passed our mark. The tests of the method as it's run here weren't blind: the calculation, and our rules for which values count, were refined after results on those cases had been seen, though nothing was fitted to them. Formation energies were checked only for 8 interstitial 3d metals in Si, and were 0.43 eV (16%) from measured ones on average, and mostly too low.", "formation_energies": "They are VASP's, all raised by 0.07 eV, which is our DFT code's difference from it on single points at a charge of 0, each with its own elements. That is because VASP's PAW files here are lighter."}, "values": {"host_band_gap_in_HSE06_eV": 2.28, "stable_charges": [2, 1, 0, -1, -2], "transition_levels": [{"charges": "+2/+1", "above_valence_band_eV": 0.23, "below_conduction_band_eV": 2.05}, {"charges": "+1/0", "above_valence_band_eV": 0.89, "below_conduction_band_eV": 1.39}, {"charges": "0/-1", "above_valence_band_eV": 1.94, "below_conduction_band_eV": 0.34}, {"charges": "-1/-2", "above_valence_band_eV": 2.24, "below_conduction_band_eV": 0.04}], "formation_energy_with_fermi_level_at_valence_band_top_eV": {"+2": 3.19, "+1": 3.42, "0": 4.32, "-1": 6.25, "-2": 8.49}, "formation_energy_with_fermi_level_in_mid_gap_eV": 4.32, "growth_for_these_energies": {"favours_the_defect": "most", "chemical_potentials_from_elements_at_0_K_eV": {"C": 0.0}, "in_equilibrium_with": ["elemental C"]}, "unpaired_electrons": {"+2": 0, "+1": 1, "0": 2, "-1": 1, "-2": 0}, "capture_of_a_carrier": {"charge_before": 1, "captures": "electron", "zero_phonon_line_eV": 1.39, "relaxation_energy_eV": 0.31, "mean_phonon_energy_meV": 66, "huang_rhys_factor": 4.6, "classical_barrier_to_nonradiative_capture_eV": 0.95, "emission_peak_if_radiative_eV": 1.08, "emission_width_at_300_K_eV": 0.36}}, "bader_charges": {"method": "Bader's partition of r²SCAN's density in our DFT code, on VASP's structures and spins, in units of e. They are usually much smaller than formal charges.", "by_the_cell's_charge": {"+2": {"guest": -2.03, "nearest_neighbours": [{"element": "P", "count": 1, "mean_charge": 0.56, "in_the_perfect_crystal": -2.21}]}, "+1": {"guest": -2.12, "nearest_neighbours": [{"element": "Al", "count": 2, "mean_charge": 2.27, "in_the_perfect_crystal": 2.21}, {"element": "P", "count": 1, "mean_charge": 0.16, "in_the_perfect_crystal": -2.21}]}, "0": {"guest": -2.13, "nearest_neighbours": [{"element": "Al", "count": 2, "mean_charge": 2.28, "in_the_perfect_crystal": 2.21}, {"element": "P", "count": 1, "mean_charge": -0.31, "in_the_perfect_crystal": -2.21}]}, "−1": {"guest": -2.63, "nearest_neighbours": [{"element": "Al", "count": 3, "mean_charge": 2.26, "in_the_perfect_crystal": 2.21}, {"element": "P", "count": 1, "mean_charge": -0.36, "in_the_perfect_crystal": -2.21}]}, "−2": {"guest": -2.57, "nearest_neighbours": [{"element": "Al", "count": 3, "mean_charge": 2.26, "in_the_perfect_crystal": 2.21}, {"element": "P", "count": 1, "mean_charge": -0.92, "in_the_perfect_crystal": -2.21}]}}}, "second_code": {"method": "Our DFT code repeated the stable states in r²SCAN as single points on VASP's structures and spins, with its own PAW files and its own energies of the elements. It then searched each for a lower electronic state, with the spin free and the atoms held. The structures, the band edges, any change in a larger supercell and any hydrogen-like estimate are taken from the first calculation, so those aren't checked.", "levels_above_valence_band": {"(+2/+1)": {"VASP_eV": 0.23, "dft_eV": 0.26, "difference_as_percent_of_the_gap": 1.1}, "(+1/0)": {"VASP_eV": 0.89, "dft_eV": 0.9, "difference_as_percent_of_the_gap": 0.3}, "(0/−1)": {"VASP_eV": 1.94, "dft_eV": 1.9, "difference_as_percent_of_the_gap": -1.8}, "(−1/−2)": {"VASP_eV": 2.24, "dft_eV": 2.21, "difference_as_percent_of_the_gap": -1.3}}, "formation_energy_from_the_elements_in_mid_gap": {"VASP_eV": 4.24, "dft_eV": 4.32, "difference_as_percent": 1.8}, "search_by_charge": {"+2": "It found no state more than 0.05 eV lower.", "+1": "It found no state more than 0.05 eV lower.", "0": "It found no state more than 0.05 eV lower.", "−1": "It found no state more than 0.05 eV lower.", "−2": "It found no state more than 0.05 eV lower."}}, "g0w0": {"method": "Our DFT code ran G₀W₀ from r²SCAN, without spin–orbit coupling, on the host's own cell, with a k-mesh of 4×4×4, and on the defect's closed shells, with the supercell's 54 sites and one k-point. A closed shell's quasiparticle gives the level with the atoms held, and our own code corrects that for the cell's size, taking its charge as a point. VASP's energy of the relaxation that follows is added where an electron leaves, and subtracted where one arrives. A level that takes several electrons at once is the mean of its steps. These levels weren't converged in the cell's size or checked against measurements, and a d or f level can depend strongly on the functional from which G₀W₀ starts.", "host's_gap_eV": 2.67, "levels": {"(+2/+1)": {"r²SCAN's_level_as_percent_of_HSE06's_gap": 10, "G₀W₀'s_level_above_its_valence_band_eV": 0.44, "as_percent_of_its_gap": 16, "steps": [{"from_charge": 2, "to_charge": 1, "G₀W₀'s_level_with_the_atoms_held_eV": 0.82, "r²SCAN's_relaxation_energy_eV": 0.39}]}, "(−1/−2)": {"r²SCAN's_level_as_percent_of_HSE06's_gap": 98, "G₀W₀'s_level_above_its_valence_band_eV": 2.46, "as_percent_of_its_gap": 92, "steps": [{"from_charge": -2, "to_charge": -1, "G₀W₀'s_level_with_the_atoms_held_eV": 2.19, "r²SCAN's_relaxation_energy_eV": 0.33, "change_in_a_larger_supercell_eV": -0.06}]}}}}, "HSE06": {"method": {"name": "HSE06 supercell at one k-point, with the atoms relaxed from where r²SCAN left them after a search in PBEsol, and corrected for its size, with r²SCAN's changes of energy in a larger supercell of 128 atoms", "program": "Our DFT code, after the semilocal runs in VASP 6.6.1, with our own scripts for the search, the relaxations and the size correction", "known_error": "As it's run here, against 9 measured levels of interstitials (all in Si or Ge), this method was 0.13 eV off on average, or 12% of the gap (28% at worst), where guessing mid-gap is 26% off. Any that it didn't find in the gap (2) count as at its edge. That missed our pass mark, since it lacked over a fifth of the levels. It gave no value for 1 more. The tests of the method as it's run here weren't blind: the calculation, and our rules for which values count, were refined after results on those cases had been seen, though nothing was fitted to them."}, "values": {"host_band_gap_eV": 2.28, "stable_charges": [2, 1, 0, -1, -2], "transition_levels": [{"charges": "+2/+1", "above_valence_band_eV": 0.21, "below_conduction_band_eV": 2.07}, {"charges": "+1/0", "above_valence_band_eV": 0.86, "below_conduction_band_eV": 1.43}, {"charges": "0/-1", "above_valence_band_eV": 1.76, "below_conduction_band_eV": 0.52}, {"charges": "-1/-2", "above_valence_band_eV": 2.17, "below_conduction_band_eV": 0.12}], "capture_of_a_carrier": {"charge_before": 1, "captures": "electron", "zero_phonon_line_eV": 1.43, "relaxation_energy_eV": 0.35, "mean_phonon_energy_meV": 68, "huang_rhys_factor": 5.1, "classical_barrier_to_nonradiative_capture_eV": 0.85, "emission_peak_if_radiative_eV": 1.08, "emission_width_at_300_K_eV": 0.39}}}, "DD-RSH-CAM": {"method": {"name": "DD-RSH-CAM supercell at one k-point, with the atoms relaxed from where r²SCAN left them after a search in PBEsol, and corrected for its size, with r²SCAN's changes of energy in a larger supercell of 128 atoms", "program": "Our DFT code, after the semilocal runs in VASP 6.6.1, with our own scripts for the search, the relaxations and the size correction", "known_error": "As it's run here, against 9 measured levels of interstitials (all in Si or Ge), this method was 0.23 eV off on average, or 20% of the gap (54% at worst), and mostly too high, where guessing mid-gap is 26% off. Any that it didn't find in the gap (2) count as at its edge. That missed our pass mark, since it lacked over a fifth of the levels. It gave no value for 1 more. The tests of the method as it's run here weren't blind: the calculation, and our rules for which values count, were refined after results on those cases had been seen, though nothing was fitted to them."}, "values": {"host_band_gap_eV": 2.49, "stable_charges": [2, 1, 0, -1, -2], "transition_levels": [{"charges": "+2/+1", "above_valence_band_eV": 0.32, "below_conduction_band_eV": 2.17}, {"charges": "+1/0", "above_valence_band_eV": 0.97, "below_conduction_band_eV": 1.52}, {"charges": "0/-1", "above_valence_band_eV": 1.92, "below_conduction_band_eV": 0.57}, {"charges": "-1/-2", "above_valence_band_eV": 2.29, "below_conduction_band_eV": 0.2}]}}}, "formation_energy_from_the_elements_in_mid_gap": {"about": "The guest comes from its element at 0 K, and any atom that it replaces returns to its own, so no compound limits their chemical potentials. The Fermi level is in the middle of HSE06's gap, and each method has its own lowest charge there. The elements have r²SCAN's structures and magnetic orders in each method, but for weak moments and moves worth under 0.05 eV, and any change that r²SCAN found in a larger supercell is added in each. Unless it's noted otherwise, the r²SCAN and rev-vdW-DF2 values are VASP's, shifted by our DFT code's difference from it on single points in r²SCAN. The HSE06 value comes from the same code and supercells as its levels, with no dispersion forces. The rev-vdW-DF2 value comes from single points in VASP on r²SCAN's structures and spins, at each charge within 0.5 eV of the lowest in r²SCAN. HSE06's and rev-vdW-DF2's formation energies haven't been checked against measurements.", "r²SCAN": {"program": "VASP, shifted towards our DFT code", "charge": 0, "energy_eV": 4.32}, "HSE06": {"program": "our DFT code", "charge": 0, "energy_eV": 4.53, "by_charge_with_fermi_level_at_valence_band_top_eV": {"+2": 3.46, "+1": 3.67, "0": 4.53, "−1": 6.29, "−2": 8.46}}, "rev-vdW-DF2": {"program": "VASP, shifted towards our DFT code", "charge": 0, "energy_eV": 4.38}, "agreement": {"on_the_sign": "they agree", "spread_eV": 0.21, "spread_as_percent_of_the_mean_size": 5}}, "explaining_quantities": {"about": "These are for the first supercell, and the charges that came out stable, except those whose energy is only an estimate. Each functional relaxes from the last one's structure, and stops once it's predicted to gain under 8 meV more (16 in r²SCAN, after its first step), so distances may be a few hundredths of an Å off its own minimum, or still the last one's. One k-point can split bonds that should be equal, by as much as 6% for a soft centre in a narrow gap, and so a splitting of that size doesn't show a real distortion. A guest's move off its site may be false too. Orbitals are Kohn–Sham ones at the supercell's one k-point, which misses the band edges, and count from that functional's own valence-band top with no correction for the cell's charge, so they aren't transition levels. The nearest atoms needn't all be bonded.", "host_band_edges_on_r²SCAN's_structure_with_the_mean_potentials_aligned": {"r²SCAN": {"valence_band_top_eV": 0.0, "conduction_band_bottom_eV": 1.93}, "HSE06": {"valence_band_top_eV": -0.3, "conduction_band_bottom_eV": 1.98}}, "host_static_permittivity_in_r²SCAN_principal_values": [9.5, 9.5, 9.5], "r²SCAN": {"moments_and_shares": "within VASP's atomic spheres", "by_charge": {"+2": {"nearest_atoms_Å": {"P": [1.63], "Al": [2.05, 2.08, 3.3]}, "largest_move_of_a_host_atom_Å": 1.0, "the_cell's_moment_μB": 0, "highest_filled_orbital": {"eV": -0.2, "percent_on_the_guest": 0}, "lowest_empty_orbital": {"eV": 0.75, "percent_on_the_guest": 44}}, "+1": {"nearest_atoms_Å": {"P": [1.66], "Al": [1.97, 2.02, 3.32]}, "largest_move_of_a_host_atom_Å": 0.8, "the_cell's_moment_μB": 1, "moment_on_the_guest_μB": 0.35, "highest_filled_orbital": {"eV": 0.29, "percent_on_the_guest": 41}, "lowest_empty_orbital": {"eV": 0.92, "percent_on_the_guest": 19}}, "0": {"nearest_atoms_Å": {"P": [1.71], "Al": [1.92, 1.98, 3.2]}, "largest_move_of_a_host_atom_Å": 0.76, "the_cell's_moment_μB": 2, "moment_on_the_guest_μB": 0.46, "highest_filled_orbital": {"eV": 0.66, "percent_on_the_guest": 22}, "lowest_empty_orbital": {"eV": 1.79, "percent_on_the_guest": 20}}, "-1": {"nearest_atoms_Å": {"P": [1.77], "Al": [1.97, 2.02, 2.03]}, "largest_move_of_a_host_atom_Å": 1.28, "the_cell's_moment_μB": 1, "moment_on_the_guest_μB": 0.09, "highest_filled_orbital": {"eV": 0.88, "percent_on_the_guest": 18}, "lowest_empty_orbital": {"eV": 1.89, "percent_on_the_guest": 15}}, "-2": {"nearest_atoms_Å": {"P": [1.86], "Al": [1.92, 1.98, 1.98]}, "largest_move_of_a_host_atom_Å": 1.39, "the_cell's_moment_μB": 0, "highest_filled_orbital": {"eV": 1.29, "percent_on_the_guest": 19}, "lowest_empty_orbital": {"eV": 2.65, "percent_on_the_guest": 2}}}}, "HSE06": {"moments_and_shares": "Hirshfeld's and Voronoi's, in our DFT code", "by_charge": {"+2": {"nearest_atoms_Å": {"P": [1.62], "Al": [2.06, 2.08, 3.32]}, "largest_move_of_a_host_atom_Å": 0.99, "the_cell's_moment_μB": 0, "highest_filled_orbital": {"eV": -0.25, "percent_on_the_guest": 0}, "lowest_empty_orbital": {"eV": 1.28, "percent_on_the_guest": 35}}, "+1": {"nearest_atoms_Å": {"P": [1.65], "Al": [1.98, 2.03, 3.33]}, "largest_move_of_a_host_atom_Å": 0.79, "the_cell's_moment_μB": 1, "moment_on_the_guest_μB": 0.5, "highest_filled_orbital": {"eV": 0.25, "percent_on_the_guest": 32}, "lowest_empty_orbital": {"eV": 1.47, "percent_on_the_guest": 15}}, "0": {"nearest_atoms_Å": {"P": [1.7], "Al": [1.92, 1.98, 3.21]}, "largest_move_of_a_host_atom_Å": 0.76, "the_cell's_moment_μB": 2, "moment_on_the_guest_μB": 0.67, "highest_filled_orbital": {"eV": 0.65, "percent_on_the_guest": 15}, "lowest_empty_orbital": {"eV": 2.26, "percent_on_the_guest": 13}}, "-1": {"nearest_atoms_Å": {"P": [1.77], "Al": [1.96, 2.02, 2.03]}, "largest_move_of_a_host_atom_Å": 1.28, "the_cell's_moment_μB": 1, "moment_on_the_guest_μB": 0.14, "highest_filled_orbital": {"eV": 0.91, "percent_on_the_guest": 14}, "lowest_empty_orbital": {"eV": 2.35, "percent_on_the_guest": 11}}, "-2": {"nearest_atoms_Å": {"P": [1.86], "Al": [1.92, 1.98, 1.98]}, "largest_move_of_a_host_atom_Å": 1.38, "the_cell's_moment_μB": 0, "highest_filled_orbital": {"eV": 1.29, "percent_on_the_guest": 14}, "lowest_empty_orbital": {"eV": 3.04, "percent_on_the_guest": 1}}}}, "DD-RSH-CAM": {"moments_and_shares": "Hirshfeld's and Voronoi's, in our DFT code", "by_charge": {"+2": {"nearest_atoms_Å": {"P": [1.62], "Al": [2.05, 2.08, 3.31]}, "largest_move_of_a_host_atom_Å": 0.99, "the_cell's_moment_μB": 0, "highest_filled_orbital": {"eV": -0.25, "percent_on_the_guest": 0}, "lowest_empty_orbital": {"eV": 1.55, "percent_on_the_guest": 27}}, "+1": {"nearest_atoms_Å": {"P": [1.65], "Al": [1.98, 2.02, 3.32]}, "largest_move_of_a_host_atom_Å": 0.79, "the_cell's_moment_μB": 1, "moment_on_the_guest_μB": 0.52, "highest_filled_orbital": {"eV": 0.21, "percent_on_the_guest": 31}, "lowest_empty_orbital": {"eV": 1.71, "percent_on_the_guest": 14}}, "0": {"nearest_atoms_Å": {"P": [1.7], "Al": [1.92, 1.98, 3.21]}, "largest_move_of_a_host_atom_Å": 0.76, "the_cell's_moment_μB": 2, "moment_on_the_guest_μB": 0.69, "highest_filled_orbital": {"eV": 0.63, "percent_on_the_guest": 14}, "lowest_empty_orbital": {"eV": 2.5, "percent_on_the_guest": 12}}, "-1": {"nearest_atoms_Å": {"P": [1.76], "Al": [1.96, 2.02, 2.03]}, "largest_move_of_a_host_atom_Å": 1.28, "the_cell's_moment_μB": 1, "moment_on_the_guest_μB": 0.14, "highest_filled_orbital": {"eV": 0.9, "percent_on_the_guest": 14}, "lowest_empty_orbital": {"eV": 2.59, "percent_on_the_guest": 10}}, "-2": {"nearest_atoms_Å": {"P": [1.86], "Al": [1.92, 1.98, 1.98]}, "largest_move_of_a_host_atom_Å": 1.38, "the_cell's_moment_μB": 0, "highest_filled_orbital": {"eV": 1.29, "percent_on_the_guest": 13}, "lowest_empty_orbital": {"eV": 3.25, "percent_on_the_guest": 1}}}}}, "structure": {"host": {"relaxed_in": "r²SCAN", "relaxed_by": "our DFT code", "cell": {"a": 5.478}, "sites": [["Al", "4a", 0, 0, 0], ["P", "4c", 0.25, 0.25, 0.25]], "starting_structure": "a measured one from the Crystallography Open Database"}, "defect_in_r²SCAN": {"supercell_vectors_Å": [[-8.218, 0.0, 8.218], [0.0, 8.218, 8.218], [-8.218, 8.218, 0.0]], "the_16_nearest_atoms_from_the_guest_by_charge_Å": {"+2": [["P", 1.63, -0.02, -0.06], ["Al", -0.88, 1.32, 1.3], ["Al", -0.85, -1.33, -1.35], ["Al", 2.31, -1.68, 1.66], ["Al", 2.32, 1.68, -1.72], ["P", -2.15, -0.04, 2.7], ["P", -2.13, -2.73, 0.01], ["P", -2.14, 2.75, -0.09], ["P", -2.13, 0.07, -2.78], ["P", 0.58, 2.69, 2.64], ["P", 0.59, -2.67, -2.72], ["P", 0.6, -2.75, 2.73], ["P", 0.6, 2.77, -2.8], ["Al", -3.55, -1.38, 1.35], ["Al", -3.55, 1.4, -1.42], ["Al", -0.76, -1.35, 4.09]], "+1": [["P", 1.65, -0.1, -0.06], ["Al", -0.72, 1.31, 1.28], ["Al", -0.69, -1.38, -1.31], ["Al", 2.51, 1.53, -1.55], ["P", -1.93, -0.07, 2.73], ["Al", 2.49, -1.67, 1.5], ["P", -1.94, 2.74, -0.09], ["P", -1.93, 0.0, -2.78], ["P", -1.93, -2.81, 0.03], ["P", 0.79, 2.65, 2.64], ["Al", -3.32, 1.35, -1.42], ["Al", -3.32, -1.43, 1.37], ["P", 0.81, -2.7, -2.68], ["P", 0.86, 2.7, -2.74], ["P", 0.85, -2.79, 2.71], ["Al", -0.51, -1.4, 4.07]], "0": [["P", 1.64, -0.16, -0.44], ["Al", -0.6, 1.35, 1.23], ["Al", -0.58, -1.28, -1.4], ["Al", 2.54, -1.46, 1.28], ["P", -1.85, -0.01, 2.65], ["P", -1.85, -2.75, -0.1], ["P", -1.8, 2.79, -0.17], ["P", -1.81, 0.06, -2.9], ["Al", 2.56, 1.54, -1.69], ["Al", -3.2, -1.37, 1.26], ["Al", -3.18, 1.42, -1.53], ["P", 0.97, -2.68, 2.55], ["P", 0.91, 2.71, 2.55], ["P", 0.91, -2.64, -2.79], ["P", 0.98, 2.79, -2.9], ["Al", -0.4, -1.34, 3.96]], "-1": [["P", 1.13, 1.34, -0.25], ["Al", -0.88, -0.96, -1.48], ["Al", -0.97, 1.44, 1.02], ["Al", 1.5, -0.99, 0.95], ["P", -2.32, -2.39, -0.32], ["P", -2.41, 0.24, 2.43], ["P", 0.35, -2.44, 2.4], ["Al", 2.15, 1.94, -2.11], ["P", -2.32, 2.98, -0.31], ["P", -2.28, 0.31, -3.04], ["P", 0.39, -2.34, -3.02], ["P", 3.06, 0.31, 2.34], ["P", 0.29, 3.0, 2.42], ["P", 3.05, -2.36, -0.34], ["Al", -3.77, -1.12, 1.05], ["Al", -1.03, -1.11, 3.79]], "-2": [["P", -1.31, 0.14, 1.32], ["Al", 0.88, 1.45, -0.89], ["Al", 0.92, -0.96, 1.47], ["Al", -1.48, -0.95, -0.91], ["P", 2.33, 0.31, -2.35], ["P", 2.41, -2.41, 0.3], ["P", -0.32, -2.41, -2.42], ["Al", -2.03, 2.07, 2.01], ["P", 2.31, 3.02, 0.33], ["P", -0.34, 3.02, -2.32], ["P", 2.33, 0.31, 3.02], ["P", -3.03, 0.31, -2.34], ["P", -0.29, -2.44, 3.03], ["P", -3.05, -2.43, 0.29], ["Al", 1.05, -3.78, -1.07], ["Al", 3.78, -1.07, -1.08]]}}}, "notes": {"on all the methods": ["Charges from +4 to −2 were calculated, in a supercell of 54 atoms whose images lie 11.6 Å apart. There, at one mean-value k-point, away from Γ, VASP relaxed 114 defect structures with PBEsol, and then, with r²SCAN, the best at each charge that the defect held. A relaxation stops, often at its first step in the second functional, once it is predicted to gain under 4 meV more in the first or 8 meV in the second (16 after its first step), and that gain is counted. One that runs out of steps may have up to 50 meV left. The size correction (after Kumagai and Oba) uses a static permittivity of 9.5. Of the structures in PBEsol, 60 began from random places, at charges of +2, +1, 0, −1 and −2. Where PBEsol left other forms near the best there, the lowest few were relaxed in r²SCAN too. Last, seven in PBEsol began from the best structure of a nearby charge. That stage, with its finds carried to nearby charges, lowered the first supercell's own state by 0.36 eV at 0.", "Only its likeliest places and some random ones were calculated, so a lower one may have been missed.", "A guest that takes a host atom's site, and leaves that atom between the others, can count as this defect too, but the search often misses such forms. The values aren't compared with those of the two as separate defects, which may cost less.", "Only the nearest neighbours are listed, so longer bonds may be left out.", "Every value leaves out spin–orbit coupling, which in r²SCAN narrows the host's gap by 0.02 eV (1%).", "The host was relaxed with its symmetry kept. On a coarser k-mesh that both codes took, VASP's gap with the supercell's PAW files differs from our DFT code's in HSE06 by +0.004 eV (+0.2%), and in DD-RSH-CAM by +0.014 eV (+0.6%).", "DD-RSH-CAM's share of exact exchange comes from the electronic permittivity in r²SCAN, and wasn't made self-consistent. Fitted to the screening in the random-phase approximation on r²SCAN's bands, its inverse range is 1.23 Å⁻¹.", "The search can still miss a lower structure. In 91 settled defects of a random sample, twelve further random starting structures at each charge that they held lowered the least energy at some Fermi level by over 0.1 eV in 11, in r²SCAN's first supercell. The median of those falls was 0.4 eV (17% of the gap), and the largest 1.9 eV. Counting unstable charges too, 27 of 424 states fell by over 0.1 eV. This record's values include no such further random structures.", "At a charge of 0, the stage with random starts replaced the search's earlier state, for a gain of under 0.5 eV. That earlier state didn't go on to any larger supercell or hybrid, where it could be the lower. ", "To scale any error here, 0.1 eV is 4.4% of this crystal's gap in HSE06. The tests and other runs of ours that the methods' notes cite mostly used earlier builds of the programs."], "on r²SCAN": ["Aligned by the mean electrostatic potential, HSE06's valence-band top lies 0.30 eV below r²SCAN's, and its conduction-band bottom 0.05 eV above r²SCAN's, whose gap is 1.93 eV with the supercell's settings. Unless it is said below, a deep level stays put while those edges move, so its depth changes by that edge's shift.", "With r²SCAN, VASP also relaxed the states that are stable or nearly so in a larger supercell, of 128 atoms whose images lie 15.5 Å apart, and corrected them likewise. That changed their energies by −0.03 eV at +2, −0.03 eV at +1, −0.07 eV at 0, +0.01 eV at −1 and −0.05 eV at −2. The results include those changes, while the structures and the relaxation that follows a capture are the first cell's. Any other charge takes the change of the nearest one that was repeated. Counting from the valence-band top, the first cell alone gave (+2/+1) at 0.24 eV; (+1/0) at 0.93 eV; (0/−1) at 1.86 eV.", "At a charge of +2, it has 1 P at 1.63 Å, and one P atom has moved 1.0 Å away from it. At a charge of +1, with one unpaired electron and 69% of the atoms' spin on one C, it has 1 P at 1.66 Å and 2 Al at 1.97 to 2.02 Å, and one P atom has moved 0.8 Å away from it. At a charge of 0, with two unpaired electrons and 74% of the atoms' spin on one C and one P, it has 1 P at 1.71 Å and 2 Al at 1.92 to 1.98 Å, and one P atom has moved 0.8 Å away from it. At a charge of −1, with one unpaired electron and 53% of the atoms' spin on one P, it has 1 P at 1.77 Å and 3 Al at 1.97 to 2.03 Å, and one P atom has moved 1.3 Å away from it. At a charge of −2, it has 1 P at 1.86 Å and 3 Al at 1.92 to 1.98 Å, and one P atom has moved 1.4 Å away from it.", "At a charge of +1 the defect can capture an electron from the conduction-band bottom, which frees 1.39 eV. The atoms then move, by 2.0 amu^½ Å in mass-weighted distance, and give 0.31 eV to phonons, so the emission peaks at 1.08 eV. Of that relaxation, 0.07 eV is the correction for the cell's size, mostly for the ions' polarisation beyond it. The motion and its forces are only those within the cell. By the forces that set off that motion, the phonons' mean energy is 66 meV, and so the Huang–Rhys factor is 4.6. That makes the band 0.34 eV wide at half its height in the cold, and 0.36 eV at 300 K. The two states' parabolas cross 0.95 eV up, which is the classical barrier to capture without light. Any error in HSE06's gap passes into these energies. Stiff modes rule the phonons' mean energy, so the Huang–Rhys factor is a lower bound. In our tests of an earlier version of this method in GaN, emission peaks were 0.15 to 0.9 eV too low, or 4 to 26% of its gap.", "That near the valence-band top, and at so high a charge, (+2/+1) may not lie in the gap at all, given the error of the correction for the cell's size. That near the conduction-band bottom, and at so high a charge, (−1/−2) may not lie in the gap at all, given the error of the correction for the cell's size.", "With the Fermi level at the valence-band top, the formation energy is 4.55 eV at a charge of +4 and 4.33 eV at +3. By these runs those charges are never stable, and in a larger cell the defect may not keep them.", "The level (+2/+1) lies inside r²SCAN's own valence band, and would leave the gap if it moved with that edge to HSE06's. The level (−1/−2) lies inside r²SCAN's own conduction band, and would leave the gap if it moved with that edge to HSE06's.", "The chemical potentials rest on energies at 0 K in r²SCAN, by our DFT code, of the elements, the host and any competing phases, each relaxed within its symmetry and searched for lower magnetic states in small cells. Those phases were picked from lists of known and predicted crystals by earlier calculations and learned potentials' estimates, so one may have been missed. Unmeasured cells that seem to be only the host with a little of the guest weren't counted."], "on HSE06": ["Our DFT code then relaxed the perfect cell and eight of the defect's structures in HSE06, on the same lattice. The perfect cell's atoms hardly moved. The valence-band top is the perfect cell's highest level, moved by HSE06's step from its k-point to the true top, and the gap of 2.3 eV is HSE06's by our DFT code.", "At each structure's end our DFT code searched for a lower electronic state, with the net spin free. The atoms were held in that search, so it can miss a state that is lower only once they have moved. For the states that count it found none more than 0.03 eV lower.", "With r²SCAN, VASP also relaxed the states that are stable or nearly so in a larger supercell, of 128 atoms whose images lie 15.5 Å apart, and corrected them likewise. That changed their energies by −0.03 eV at +2, −0.03 eV at +1, −0.07 eV at 0, +0.01 eV at −1 and −0.05 eV at −2. HSE06 wasn't run in that cell, and its energies at those charges are given the same changes. Any other charge takes the change of the nearest one that was repeated.", "As the Fermi level rises through the gap, the defect's charge goes from +2 to +1, then 0, then −1, then −2. (+2/+1) lies 0.21 eV above the valence-band top and 2.07 eV below the conduction-band bottom. (+1/0) lies 0.86 eV above the valence-band top and 1.43 eV below the conduction-band bottom. (0/−1) lies 1.76 eV above the valence-band top and 0.52 eV below the conduction-band bottom. (−1/−2) lies 2.17 eV above the valence-band top and 0.12 eV below the conduction-band bottom.", "Counting from the valence-band top, the study from r²SCAN's energies, in the same gap, has (+2/+1) at 0.23 eV; (+1/0) at 0.89 eV; (0/−1) at 1.94 eV; (−1/−2) at 2.24 eV.", "At a charge of +2, it has 1 P at 1.62 Å, and one P atom has moved 1.0 Å away from it. At a charge of +1, with one unpaired electron and 50% of the atoms' spin on one C, it has 1 P at 1.65 Å and 1 Al at 1.98 Å, and one P atom has moved 0.8 Å away from it. At a charge of 0, with two unpaired electrons and 62% of the atoms' spin on one C and one P, it has 1 P at 1.70 Å and 2 Al at 1.92 to 1.98 Å, and one P atom has moved 0.8 Å away from it. At a charge of −1, with one unpaired electron and 44% of the atoms' spin on one P, it has 1 P at 1.77 Å and 3 Al at 1.96 to 2.03 Å, and one P atom has moved 1.3 Å away from it. At a charge of −2, it has 1 P at 1.86 Å and 3 Al at 1.92 to 1.98 Å, and one P atom has moved 1.4 Å away from it.", "The defect's own relaxation in HSE06 gained 0.02 eV at +4, 0.03 eV at +3, 0.01 eV at +2, 0.01 eV at +1, 0.01 eV at 0, 0.01 eV at −1 and 0.01 eV at −2.", "At a charge of +1 the defect can capture an electron from the conduction-band bottom, which frees 1.43 eV. The atoms then move, by 2.0 amu^½ Å in mass-weighted distance, and give 0.35 eV to phonons, so the emission peaks at 1.08 eV. Of that relaxation, 0.07 eV is the correction for the cell's size, mostly for the ions' polarisation beyond it. The motion and its forces are only those within the cell. By the forces that set off that motion, the phonons' mean energy is 68 meV, and so the Huang–Rhys factor is 5.1. That makes the band 0.36 eV wide at half its height in the cold, and 0.39 eV at 300 K. The two states' parabolas cross 0.85 eV up, which is the classical barrier to capture without light. Any error in HSE06's gap passes into these energies. Stiff modes rule the phonons' mean energy, so the Huang–Rhys factor is a lower bound. This hybrid's light, as it's calculated here, wasn't checked against measurement.", "That near the valence-band top, and at so high a charge, (+2/+1) may not lie in the gap at all, given the error of the correction for the cell's size. That near the conduction-band bottom, and at so high a charge, (−1/−2) may not lie in the gap at all, given the error of the correction for the cell's size.", "The search can miss holes that are trapped on separate anions, and the hybrid was given a further start for them only where its notes say so, on one choice of atoms. So a state with several holes may lie lower than any here, by some tenths of an eV or more, which would move or add levels on the valence band's side."], "on DD-RSH-CAM": ["Our DFT code then relaxed the perfect cell and eight of the defect's structures in DD-RSH-CAM, on the same lattice. The perfect cell's atoms hardly moved. The valence-band top is the perfect cell's highest level, moved by DD-RSH-CAM's step from its k-point to the true top, and the gap of 2.5 eV is DD-RSH-CAM's by our DFT code. DD-RSH-CAM's share of exact exchange falls from 100% at short range to 14% at long range, which is the inverse of the crystal's electronic permittivity, and is half way between at 0.4 Å.", "At each structure's end our DFT code searched for a lower electronic state, with the net spin free. The atoms were held in that search, so it can miss a state that is lower only once they have moved. For the states that count it found none more than 0.03 eV lower.", "With r²SCAN, VASP also relaxed the states that are stable or nearly so in a larger supercell, of 128 atoms whose images lie 15.5 Å apart, and corrected them likewise. That changed their energies by −0.03 eV at +2, −0.03 eV at +1, −0.07 eV at 0, +0.01 eV at −1 and −0.05 eV at −2. DD-RSH-CAM wasn't run in that cell, and its energies at those charges are given the same changes. Any other charge takes the change of the nearest one that was repeated.", "Counting from the valence-band top, the study from r²SCAN's energies, in HSE06's gap of 2.3 eV, has (+2/+1) at 0.23 eV; (+1/0) at 0.89 eV; (0/−1) at 1.94 eV; (−1/−2) at 2.24 eV. That puts (+2/+1) 2.05 eV, (+1/0) 1.39 eV, (0/−1) 0.35 eV and (−1/−2) 0.04 eV below HSE06's conduction-band bottom.", "At a charge of +2, it has 1 P at 1.62 Å, and one P atom has moved 1.0 Å away from it. At a charge of +1, with one unpaired electron and 52% of the atoms' spin on one C, it has 1 P at 1.65 Å and 1 Al at 1.98 Å, and one P atom has moved 0.8 Å away from it. At a charge of 0, with two unpaired electrons and 63% of the atoms' spin on one C and one P, it has 1 P at 1.70 Å and 2 Al at 1.92 to 1.98 Å, and one P atom has moved 0.8 Å away from it. At a charge of −1, with one unpaired electron and 44% of the atoms' spin on one P, it has 1 P at 1.76 Å and 3 Al at 1.96 to 2.03 Å, and one P atom has moved 1.3 Å away from it. At a charge of −2, it has 1 P at 1.86 Å and 3 Al at 1.92 to 1.98 Å, and one P atom has moved 1.4 Å away from it.", "The defect's own relaxation in DD-RSH-CAM gained 0.02 eV at +4, 0.03 eV at +3, 0.01 eV at +2, 0.01 eV at +1, 0.01 eV at 0, 0.01 eV at −1 and 0.01 eV at −2.", "Of that relaxation, 0.07 eV is the correction for the cell's size, mostly for the ions' polarisation beyond it. The motion and its forces are only those within the cell. By the forces that set off that motion, the phonons' mean energy is 68 meV, and so the Huang–Rhys factor is 5.1. That makes the band 0.36 eV wide at half its height in the cold, and 0.39 eV at 300 K. The two states' parabolas cross 0.99 eV up, which is the classical barrier to capture without light. Any error in DD-RSH-CAM's gap passes into these energies. Stiff modes rule the phonons' mean energy, so the Huang–Rhys factor is a lower bound. This hybrid's light, as it's calculated here, wasn't checked against measurement.", "That near the conduction-band bottom, and at so high a charge, (−1/−2) may not lie in the gap at all, given the error of the correction for the cell's size.", "The search can miss holes that are trapped on separate anions, and the hybrid was given a further start for them only where its notes say so, on one choice of atoms. So a state with several holes may lie lower than any here, by some tenths of an eV or more, which would move or add levels on the valence band's side."]}, "run_times": ["HSE06 single point, with a search for lower states, in our DFT code, 2 runs (54 to 55 atoms): 104 to 256 s each on 8 vCPUs (AMD EPYC).", "HSE06 relaxation, with a search for lower states, in our DFT code, 10 runs (54 to 55 atoms): 148 to 628 s each on 8 vCPUs (AMD EPYC, Intel Xeon).", "HSE06 band edges of the host in our DFT code (2 atoms): 19 s on 16 vCPUs (Intel Xeon).", "DD-RSH-CAM single point, with a search for lower states, in our DFT code, 2 runs (54 to 55 atoms): 244 to 397 s each on 8 vCPUs (Intel Xeon).", "DD-RSH-CAM relaxation, with a search for lower states, in our DFT code, 10 runs (54 to 55 atoms): 208 to 842 s each on 8 vCPUs (AMD EPYC, Intel Xeon).", "DD-RSH-CAM band edges of the host in our DFT code (2 atoms): 33 s on 16 vCPUs (Intel Xeon).", "HSE06 single point of a reference in our DFT code (4 atoms): 16 s on 8 vCPUs (AMD EPYC).", "r²SCAN single point, with a search for lower states, in our DFT code, 6 runs (54 to 55 atoms): 29 to 102 s each on 8 vCPUs (AMD EPYC, Intel Xeon).", "r²SCAN single point of a reference in our DFT code (4 atoms): 4 s on 8 vCPUs (AMD EPYC).", "G₀W₀ of the host in our DFT code (2 atoms): 8 s on 16 vCPUs (Intel Xeon).", "G₀W₀ of a doped supercell in our DFT code, 2 runs (55 atoms): 40 to 41 s each on 16 vCPUs (AMD EPYC)."]}